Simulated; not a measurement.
{"formula": "KMoO(PO4)Cl", "space_group": "P4/nmm", "property": "band gap", "method": {"name": "HSE06, without phonons or spin–orbit coupling", "program": "dft", "known_error": "In our one test on a magnet of a 4d or 5d metal HSE06's gap was about 2 eV wider than the measured one, and in 44 magnetic insulators of 3d metals it missed by 0.7 eV on average."}, "notes": ["Whether the gap is direct is judged in the zone of the magnetic cell, which is twice as large as the crystal's primitive cell and folds its bands.", "Excitations within a partly filled d shell can absorb light far below this gap.", "An atomic sphere holds only a third to three quarters of a 4d or 5d ion's spin.", "The remaining notes are on the crystal's structure and ground state.", "The gap in r²SCAN+U may be too narrow, but a U on Mo or W can also open a gap in a crystal that is really a metal.", "r²SCAN+U can choose the wrong magnetic order, or give one to a crystal that really has none.", "A U can give moments to a compound with one d electron that really has none, as it does the metal SrVO₃, and VO₂, whose ions really pair."], "values": {"band_gap_eV": 2.86, "gap_type": "direct", "least_direct_gap_eV": 2.86, "sizes_of_the_largest_moments_within_atomic_spheres_μB": {"Mo": 0.41}}, "measured": ["Measured on KMoPClO5 (C2/m): ordered moment 0.54 μB (for Mo, 1.5 K, neutron powder diffraction)."], "structure": {"origin_choice": 2, "cell": {"a": 6.464, "c": 7.342}, "sites": [["K", "2a", 0.75, 0.25, 0], ["Mo", "2c", 0.25, 0.25, 0.4073], ["P", "2b", 0.75, 0.25, 0.5], ["O", "2c", 0.25, 0.25, 0.6332], ["O", "8i", 0.25, 0.5625, 0.3716], ["Cl", "2c", 0.25, 0.25, 0.0518]], "relaxed_in": "r²SCAN+U (U = 2.7 eV on Mo)", "starting_structure": "a calculated one from the Materials Project"}, "ground_state": {"method": "r²SCAN+U", "program": "dft", "energy_above_hull_meV_per_atom": 0, "band_gap_eV": 2.34, "magnetic_order": "antiferromagnetic"}, "run_times": {"this_property": ["HSE06 single point with band energies (36 atoms, 16 k-points, bands at 5 k-points, spin-polarised): 70 s on 32 vCPUs (AMD EPYC)."]}}